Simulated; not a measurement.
{"formula": "Ac3GaSi3", "space_group": "Imm2", "property": "band gap", "method": {"name": "HSE06, without phonons or spin–orbit coupling", "program": "dft", "known_error": "In our tests HSE06 closed several narrow gaps, of up to 0.3 eV, and an optical one of 0.75 eV. A zero can also be false where the real crystal has a lower symmetry."}, "notes": ["The remaining notes are on the crystal's structure and ground state.", "r²SCAN can give a metal moments that are too large, or that the real one lacks, and can choose the wrong order."], "caution": "The crystal's structure or ground state is in some doubt; see the notes after the results.", "structure": {"cell": {"a": 4.174, "b": 4.739, "c": 19.161}, "sites": [["Ac", "2a", 0, 0, 0], ["Ac", "2a", 0, 0, 0.3683], ["Ac", "2b", 0, 0.5, 0.6816], ["Ga", "2b", 0, 0.5, 0.2473], ["Si", "2a", 0, 0, 0.5491], ["Si", "2a", 0, 0, 0.8194], ["Si", "2b", 0, 0.5, 0.118]], "relaxed_in": "r²SCAN", "starting_structure": "a calculated one from the Alexandria database"}, "values": {"band_gap_eV": 0.0, "sizes_of_the_largest_moments_within_atomic_spheres_μB": {"Ac": 0.13}}, "ground_state": {"method": "r²SCAN", "program": "dft", "energy_above_hull_meV_per_atom": 6, "band_gap_eV": 0.0, "band_gap_with_spin_orbit_eV": 0.0, "magnetic_order": "ferromagnetic", "kind_of_order_is_decided_in_this_method": false}, "notes_on_the_results": {"notes": ["Neither spin has a gap at the Fermi level in HSE06.", "The remaining notes are on the crystal's structure and ground state.", "The magnetic order is undecided, since a rougher run with opposed spins, which are slight within the atomic spheres, ended near or below parallel spins and wasn't followed up."]}, "run_times": {"this_property": ["HSE06 single point with band energies (7 atoms, 144 k-points, bands at 12 k-points, spin-polarised): 1.9 min on 32 vCPUs (Intel Xeon)."]}}